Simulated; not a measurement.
{"formula": "SrNbVO6", "space_group": "P3", "property": "piezoelectric response", "method": {"name": "r²SCAN, from the Berry phases and stresses of strained cells, the Born charges and the vibrations at Γ, at 0 K", "program": "dft", "known_error": "In our tests of r²SCAN on three crystals like wurtzite, d₃₃ was 2 to 20% from the measured one, and a soft crystal's coefficients, or those whose electrons' and atoms' parts largely cancel, can be much further off."}, "notes": ["The coefficients are the independent ones of one domain, in Voigt's notation, with x along a and y in the plane of a and b. e is for a held strain, and d for a free crystal. Both change sign in the inverted crystal.", "The remaining notes are on the crystal's structure and ground state.", "In our tests on thirteen oxides of pentavalent V, the gap in r²SCAN was from 13% narrower than the measured one to 30% wider, and more often wider."], "caution": "Some of these results are doubtful; see the notes after them.", "values": {"largest_longitudinal_e_C_per_m2": 0.57, "largest_longitudinal_d_pC_per_N": 8.0, "largest_shear_d_pC_per_N": 15.2, "size_of_hydrostatic_d_pC_per_N": 2.9, "largest_longitudinal_g_mV_m_per_N": 41.1, "largest_thickness_coupling_k2_percent": 1.3, "largest_shear_thickness_coupling_k2_percent": 2.2, "largest_clamped_film_e31f_C_per_m2": 0.64, "largest_harvesting_figure_GPa": 1.7, "e_C_per_m2": {"e11": -0.21, "e14": -0.07, "e15": 0.3, "e22": 0.25, "e31": 0.27, "e33": 0.25}, "d_pC_per_N": {"d11": -4.4, "d14": -6.0, "d15": 11.1, "d22": 2.6, "d31": 0.6, "d33": 1.8}, "elastic_constants_GPa": {"C11": 208, "C12": 97.5, "C13": 52.9, "C33": 105, "C44": 40.3, "C14": -7.4, "C15": 20.9}}, "structure": {"cell": {"a": 5.161, "c": 5.337}, "sites": [["Sr", "1a", 0, 0, 0], ["Nb", "1b", "1/3", "2/3", 0.4476], ["V", "1c", "2/3", "1/3", 0.5534], ["O", "3d", 0.3841, 0.0158, 0.2974], ["O", "3d", 0.3946, 0.3824, 0.704]], "relaxed_in": "r²SCAN", "starting_structure": "a calculated one from the Alexandria database"}, "ground_state": {"method": "r²SCAN", "program": "dft", "energy_above_hull_meV_per_atom": 47, "magnetic_order": "none"}, "notes_on_the_results": {"notes": ["The longitudinal e is largest in size along (x, y, z) = (0.20, 0.85, 0.49), at +0.57 C/m². Of that, −0.04 comes from the electrons with the atoms held, and +0.61 from the atoms' shifts.", "A plate's most nearly longitudinal thickness vibration has a coupling k² of up to 1.3%, with the plate's normal along (x, y, z) = (0.27, 0.55, 0.79). Along it, the static permittivity with the cell held is 15.0, and the stiffness against stretching is 119 GPa. A shear thickness vibration's k² is up to 2.2%, with the normal along (x, y, z) = (−0.12, 0.99, 0.07). Its motion is along (x, y, z) = (0.54, −0.02, 0.84), with an e of 0.39 C/m² in size and a stiffness at zero field of 27.8 GPa. The static permittivity along that normal is 27.6.", "In a film that its substrate holds in the plane, the transverse coefficient e₃₁,f, which is the charge on its faces for a stretch in the plane, is up to 0.64 C/m² in size, with the film's normal along (x, y, z) = (0.35, 0.94, 0.00). With that normal, e₃₁,f is −0.64 C/m² for a stretch along (x, y, z) = (0.92, −0.34, −0.18), against −0.09 for one across that. Of the −0.64, +0.01 comes from the electrons with the atoms held, and −0.65 from the atoms' shifts, to which the vibration at 232 cm⁻¹ (71% O and 17% Nb, by kinetic energy) gives −0.39. The harvesting figure e₃₁,f²/ε is up to 1.7 GPa, with the normal along (x, y, z) = (0.34, 0.94, 0.06), where the film's relative permittivity is 27.9.", "In size, the largest longitudinal d is 8.0 pC/N, along (x, y, z) = (0.30, 0.85, 0.44). The largest voltage coefficient g of a plate with electrodes on its faces, which is d over the free crystal's permittivity, both along its normal, is 41.1 mV m/N, along (x, y, z) = (0.24, 0.66, 0.71). The largest shear coefficient of any cut is 15.2 pC/N in size, with the field along (x, y, z) = (−0.21, 0.97, 0.10), and the shear in a plane that contains the field. The hydrostatic coefficient, which is the polarisation that an equal pressure on all sides gives, is 2.9 pC/N in size. For a field along the polar axis, in whichever sense gives the larger result, the least of the three principal strain coefficients is 0.6 pC/N. That is no further from zero than its error of 0.8 pC/N, so its sign isn't settled."]}, "run_times": {"this_property": ["r²SCAN DFPT Γ-point phonons, permittivity and Born charges with their ground state (9 atoms, 81 k-points, further k-points of its own for the field's response): 28 s on 16 vCPUs (Intel Xeon).", "r²SCAN single point with Berry-phase polarisation, 5 runs (9 atoms, 5×5×5 k-mesh): 14 to 26 s each on 4 vCPUs (Intel Xeon), summing to 2.0 min.", "Together these used 15 vCPU-minutes."]}}